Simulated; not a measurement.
{"formula": "Au2ZrIn", "space_group": "Fm-3m", "property": "surface energy and work function", "of": {"face": "(1 0 0)", "termination": "half a plane of Au, with ZrIn at 1.69 Å beneath it as cut"}, "method": {"name": "r²SCAN on a slab", "program": "dft", "known_error": "In our r²SCAN tests, work functions were 0.2 eV too low on average and up to 0.7 (37 faces of 16 crystals), and five elements' mean surface energies within 21% of measurement; compounds' are untested."}, "notes": ["The surface stress is rough: in our test on one face of a metal, it went from 0.8 to 1.9 N/m with the mesh and the thickness.", "The cut leaves half of one plane on each side, and a face that ends in a whole plane can have very different values.", "The cut breaks 17.5 Au–Au (3.38 Å), 17.5 Au–In (2.93 Å), 17.5 Au–Zr (2.93 Å) and 8.7 Zr–In (3.38 Å) bonds per nm², for the two new faces together.", "The slab is bare and stoichiometric. A learned potential (PET-OMat) chose its cut and starting positions, from which r²SCAN relaxed it. A reconstruction may have been missed, and no other thickness was tried.", "The values leave out spin–orbit coupling."], "caution": "Some of these results are doubtful; see the notes after them.", "structure": {"cell": {"a": 6.77}, "sites": [["Au", "8c", 0.25, 0.25, 0.25], ["Zr", "4a", 0, 0, 0], ["In", "4b", 0.5, 0.5, 0.5]], "relaxed_in": "r²SCAN", "starting_structure": "a measured one from the Crystallography Open Database", "slab": {"atoms": 40, "thickness_A": 16.9, "surface_cell": {"a": 4.79, "b": 9.57, "gamma": 90.0}}}, "values": {"surface_energy_J_per_m2": 1.28, "work_function_eV": 4.51, "tensile_surface_stress_averaged_over_directions_N_per_m": 1.4, "outer_atoms_move_out_from_slab_middle_A": {"Au": {"least": -0.66, "greatest": -0.41}}}, "ground_state": {"method": "r²SCAN", "program": "dft", "energy_above_hull_meV_per_atom": 29, "magnetic_order": "none"}, "notes_on_the_results": {"notes": ["Relaxing moves In atoms by up to 1.9 Å, so the values are of a face that has rearranged, and may no longer end as it was cut.", "Another cut of this face gives 1.41 J/m², as the mean of its two sides."]}, "run_times": {"this_property": ["The learned potential PET-OMat, first guess at the structure, which DFT may not use (4 atoms): 9 s on 4 vCPUs (Intel Xeon).", "The learned potential PET-OMat, screening and relaxations of candidate slabs, 3 runs (at most 112 atoms): from 26 s (1 face) to 97 s (8 faces) on 16 vCPUs (AMD EPYC), summing to 3.2 min.", "r²SCAN relaxation in a fixed cell (28 atoms, 48 k-points, cell with vacuum, 5 steps): 4 s on one H100 GPU.", "r²SCAN single point, 2 runs: 84 s (8 atoms, 1,428 k-points) and 2.0 min (28 atoms, 96 k-points, cell with vacuum) on 16 vCPUs (Intel Xeon).", "r²SCAN single point (4 atoms, 2,688 k-points): 41 s on 4 vCPUs (AMD EPYC 9R45).", "r²SCAN relaxation in a fixed cell, 4 runs (cell with vacuum): from 16 s (16 atoms, 64 k-points, 4 steps) to 72 s (32 atoms, 40 k-points, 7 steps) on 16 vCPUs (AMD EPYC), summing to 3.0 min.", "r²SCAN single point, 5 runs: from 16 s (16 atoms, 144 k-points, cell with vacuum) to 80 s (40 atoms, 72 k-points, cell with vacuum) on 16 vCPUs (AMD EPYC), summing to 3.4 min.", "r²SCAN single point, 2 runs (4 atoms): 33 s (2,448 k-points) and 37 s (2,880 k-points) on 4 vCPUs (AMD EPYC).", "Together these used 3.6 vCPU-hours and 4 s of an H100.", "These runs were for 5 cuts of its faces together."]}}